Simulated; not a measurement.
{"formula": "Rh2CuIn", "space_group": "Fm-3m", "property": "orbital make-up of the electronic states", "method": {"name": "r²SCAN, with Löwdin's projections of the states", "program": "our DFT code", "known_error": "In our tests on 61 crystals, our DFT code and VASP agreed within 0.05 eV on a centre and 1 point on a share nine times in ten, but another choice of orbitals often changes a share by 10 to 60% of itself, and typically moves a centre by 0.1 eV, or by 0.3 for an early metal's d and 0.7 for a metal's p."}, "notes": ["Our DFT code projects the states on free atoms' orbitals, made orthogonal by Löwdin's method, and our own script averages over energy, so counts and shares are approximate.", "A shell's centre is the mean energy of the middle 80% of its filled states, over all its element's atoms, and its marks are the means around their 10% and 90% points. Its count includes its share of the bonds, so a formally empty shell has one too.", "Energies are from the Fermi level, and states are counted down to −12 eV, or −17 for In 5s and In 5p. A shell may have gaps between its marks, so its centre is a mean and needn't be a level. Weight in a distant band can pull a mark far out, and the centre too.", "Densities of states are of both spins, and are converged to about 5%, except beside narrow peaks and in dips. Those at the Fermi level are averaged over about 0.1 eV, so beside a steep edge they take in its tail.", "The rest of the states lies in shells that aren't named, such as most elements' outer s, or in no orbital, as between the atoms. Most metals' empty p shells aren't projected on, so their neighbours' counts and shares take in part of that weight.", "These states are calculated without spin–orbit coupling, which would split In 5p."], "structure": {"cell": {"a": 6.164}, "sites": [["Rh", "8c", 0.25, 0.25, 0.25], ["Cu", "4a", 0, 0, 0], ["In", "4b", 0.5, 0.5, 0.5]], "relaxed_in": "r²SCAN", "starting_structure": "a calculated one from the Alexandria database"}, "values": {"filled_shells": {"Rh 4d": {"electrons_per_atom": 8.5, "centre_eV": -1.94, "lower_mark_eV": -4.0, "upper_mark_eV": -0.4}, "Cu 3d": {"electrons_per_atom": 9.7, "centre_eV": -2.17, "lower_mark_eV": -3.4, "upper_mark_eV": -0.8}, "In 5s": {"electrons_per_atom": 1.1, "centre_eV": -6.17, "lower_mark_eV": -7.8, "upper_mark_eV": -1.9}, "In 5p": {"electrons_per_atom": 2.1, "centre_eV": -3.4, "lower_mark_eV": -5.6, "upper_mark_eV": -1.0}}, "states_at_the_fermi_level_per_eV_per_atom": 0.75, "mean_states_per_eV_per_atom_in_ranges_from_the_fermi_level": {"−1.5 to 0 eV": 1.82, "−0.3 to 0 eV": 1.63, "0 to 0.3 eV": 0.57, "0 to 1.5 eV": 0.32}, "shares_at_the_fermi_level_percent": {"Rh 4d": 74, "Cu 3d": 15, "In 5p": 5, "In 5s": 1, "the rest": 4}, "states_at_the_fermi_level_per_eV_per_atom_of_its_element": {"Rh 4d": 1.11, "Cu 3d": 0.47, "In 5s": 0.042, "In 5p": 0.16}}, "ground_state": {"method": "r²SCAN", "program": "our DFT code", "energy_above_hull_meV_per_atom": 54, "magnetic_order": "none"}, "notes_on_the_results": {"notes": ["Within 1.5 eV of the Fermi level the density of states, per eV and atom and averaged over about 0.1 eV, is highest (2.97) at −1.25 eV. It stays above half of that from −1.83 to −0.88 eV, which reaches beyond those 1.5 eV. Within 1.5 eV of the Fermi level it is lowest (0.16) at +0.85 eV."]}, "run_times": {"this_property": ["Our DFT code, r²SCAN single point with density of states (4 atoms, 10×10×10 k-mesh, 18×18×18 k-mesh for the density of states): 11 s on 4 vCPUs (AMD EPYC)."]}}